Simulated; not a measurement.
{"formula": "TmAgSi", "space_group": "P-62m", "property": "surface energy and work function", "of": {"face": "(1 0 -1 0)", "terminations": ["half a plane of Ag, with Si at 0.49 Å beneath it as cut", "half a plane of Ag, with TmAgSi at 1.51 Å beneath it as cut"]}, "method": {"name": "r²SCAN on a slab", "program": "our DFT code", "known_error": "In our r²SCAN tests, work functions were 0.2 eV too low on average and up to 0.7 (37 faces of 16 crystals), and five elements' mean surface energies within 21% of measurement; compounds' are untested."}, "notes": ["The surface stress is rough: in our test on one face of a metal, it went from 0.8 to 1.9 N/m with the mesh and the thickness.", "The cut leaves half of one plane on each side, and a face that ends in a whole plane can have very different values.", "The cut breaks 17.4 Tm–Ag (3.09 to 3.27 Å), 10.5 Ag–Si (2.65 to 2.71 Å), 10.5 Tm–Si (2.91 to 2.93 Å), 7.0 Tm–Tm (3.61 Å) and 3.5 Ag–Ag (3.03 Å) bonds per nm², for the two new faces together.", "The slab's two sides differ, so its energy and stress are their means, and any pair of numbers is in the order of the terminations.", "The slab is bare and stoichiometric. A learned potential (PET-OMat) chose its cut and starting positions, from which r²SCAN relaxed it, with its middle held. A reconstruction may have been missed, and no other thickness was tried.", "The remaining notes are on the crystal's structure and ground state.", "Tm is calculated as trivalent, with its 4f electrons held in the core, so their moment and levels are left out. Its PAW file is pslibrary's, regenerated with an added f projector that was set by agreement with VASP."], "caution": "The crystal's structure or ground state is in some doubt; see the notes after the results.", "values": {"mean_surface_energy_J_per_m2": 1.61, "work_function_eV": [4.2, 3.85], "mean_tensile_surface_stress_averaged_over_directions_N_per_m": 0.8, "outer_atoms_move_out_from_slab_middle_A": [{"Ag": -0.18}, {"Ag": -0.25}]}, "structure": {"cell": {"a": 6.951, "c": 4.129}, "sites": [["Tm", "3f", 0.4182, 0, 0], ["Ag", "3g", 0.7485, 0, 0.5], ["Si", "1a", 0, 0, 0], ["Si", "2d", "1/3", "2/3", 0.5]], "relaxed_in": "r²SCAN", "starting_structure": "a calculated one from the Materials Project", "slab": {"atoms": 54, "thickness_A": 18.1, "surface_cell": {"a": 6.95, "b": 8.26, "gamma": 90.0}}}, "ground_state": {"method": "r²SCAN", "program": "our DFT code", "energy_above_hull_meV_per_atom": 0, "magnetic_order_without_4f_moments": "none"}, "notes_on_the_results": {"notes": ["Another cut of this face gives 1.58 J/m², as the mean of its two sides.", "Another cut of this face gives 1.57 J/m².", "The remaining notes are on the crystal's structure and ground state.", "Learned potentials relaxed some other structures of this formula and put them higher, and DFT didn't calculate them, so one may still be lower."]}, "run_times": {"this_property": ["The learned potential PET-OMat, first guess at the structure, which DFT may not use (9 atoms): 11 s on 4 vCPUs (AMD EPYC).", "The learned potential PET-OMat, screening and relaxations of candidate slabs, 3 runs (at most 112 atoms): from 22 s (1 face) to 3.5 min (11 faces) on 16 vCPUs (AMD EPYC), summing to 4.6 min.", "Our DFT code, r²SCAN relaxation in a fixed cell, 5 runs (cell with vacuum): from 22 s (27 atoms, 36 k-points, 4 steps) to 2.8 min (54 atoms, 30 k-points, 5 steps) on 16 vCPUs (AMD EPYC), summing to 8.1 min.", "Our DFT code, r²SCAN single point, 6 runs: from 27 s (27 atoms, 64 k-points, cell with vacuum) to 2.9 min (54 atoms, 56 k-points, cell with vacuum) on 16 vCPUs (AMD EPYC), summing to 9.1 min.", "Our DFT code, r²SCAN single point, 3 runs (9 atoms): from 32 s (1,024 k-points) to 2.1 min (1,232 k-points) on 4 vCPUs (AMD EPYC), summing to 4.7 min.", "Together these used 6.2 vCPU-hours.", "These runs were for 5 cuts of its faces together."]}}